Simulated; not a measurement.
{"formula": "Th3Sb4", "space_group": "I-43d", "property": "Seebeck coefficient against doping and temperature", "of": {"carriers": "electrons"}, "method": {"name": "Boltzmann equation at a constant relaxation time, on HSE06's bands with spin–orbit coupling, as our own script fitted them to its levels and r²SCAN's", "program": "The DFT code and BoltzTraP2 26.3.1", "known_error": "In our tests on five undoped semimetals at 300 K, it had the wrong sign in two, and missed the measured coefficients by 8 to 79 μV/K, while it gave another, Fe₂VAl, a false gap of about 1 eV. In later tests with the DFT code on ScAs and WSi₂, whose bands overlap by over 1 eV, it had the right signs, and missed their small coefficients by up to 7 μV/K. In our tests on 16 doped crystals with gaps under 1 eV in r²SCAN, it missed 66 measured coefficients by 20 μV/K in the median, and nine in ten by under 70."}, "notes": ["BoltzTraP2 interpolated the bands from 86 k-points that symmetry leaves distinct, and misses further points near the edges by about 2 meV.", "Each mass is that of one parabolic band with as many electrons and the same conductivity or Seebeck coefficient. Those are of the electrons alone, and count the undoped crystal's own among them.", "While one sign of carrier conducts, the coefficient depends on how the relaxation time changes with energy, and not on its length. The second set of values has scattering in proportion to the density of states, which in doped crystals missed measurements by more, nearly always falling short, and sometimes had the wrong sign.", "Doping only moves the Fermi level in the static crystal's bands, which is crude at 10²¹ per cm³. Phonon drag and polarons are left out, and whether the crystal can be so doped or so heated isn't calculated.", "The remaining notes are on the crystal's structure and ground state.", "The ground state's two gaps alone don't show whether spin–orbit coupling has inverted the bands.", "With spin–orbit coupling a gap in r²SCAN+rVV10 is usually too narrow, unless the bands are inverted, so it needn't be nearer the real one than the gap without."], "caution": "Some of these results are doubtful; see the notes after them.", "structure": {"cell": {"a": 9.423}, "sites": [["Th", "12a", 0.375, 0, 0.25], ["Sb", "16c", 0.0794, 0.0794, 0.0794]], "relaxed_in": "r²SCAN+rVV10", "starting_structure": "a measured one from the Crystallography Open Database"}, "values": {"net_doping_per_cm3": [1e+18, 1e+19, 1e+20, 1e+21], "seebeck_coefficient_microvolt_per_K": {"300 K": [-3, -144, -63, -34], "600 K": [14, -25, -105, -65], "900 K": [12, -1, -91, -93]}, "seebeck_coefficient_with_scattering_by_density_of_states_microvolt_per_K": {"300 K": [-127, -134, -31, -1], "600 K": [-98, -103, -58, 22], "900 K": [-78, -79, -64, 24]}, "conductivity_over_relaxation_time_1e18_per_ohm_m_s": {"300 K": [0.66, 1.1, 8.2, 33], "600 K": [3.1, 3.2, 7.7, 34], "900 K": [6.5, 6.5, 8.5, 34]}, "undoped_seebeck_coefficient_microvolt_per_K": {"300 K": 28, "600 K": 19, "900 K": 14}, "undoped_seebeck_coefficient_with_scattering_by_density_of_states_microvolt_per_K": {"300 K": -118, "600 K": -97, "900 K": -78}, "undoped_conductivity_over_relaxation_time_1e18_per_ohm_m_s": {"300 K": 0.64, "600 K": 3.1, "900 K": 6.5}, "undoped_carriers_of_each_sign_per_cm3": {"300 K": 3.7e+18, "600 K": 2.1e+19, "900 K": 5.5e+19}, "fermi_level_above_the_conduction_band_bottom_eV": {"300 K": [-0.01, 0.02, 0.16, 0.46], "600 K": [0.01, 0.02, 0.14, 0.45], "900 K": [0.03, 0.04, 0.12, 0.42]}, "conductivity_mass_in_electron_masses": {"300 K": [0.3, 0.31, 0.34, 0.86], "600 K": [0.34, 0.34, 0.38, 0.83], "900 K": [0.42, 0.42, 0.45, 0.84]}, "seebeck_mass_in_electron_masses": {"300 K": [0.45, 0.45, 0.47, 1.1], "600 K": [0.46, 0.46, 0.47, 1.1], "900 K": [0.51, 0.51, 0.53, 1.1]}, "highest_power_factor_over_relaxation_time_1e10_W_per_m_K2_s": {"300 K": 3.9, "600 K": 14, "900 K": 29}, "doping_at_that_power_factor_per_cm3": {"300 K": 4e+19, "600 K": 1e+21, "900 K": 1e+21}, "seebeck_coefficient_at_that_power_factor_microvolt_per_K": {"300 K": -111, "600 K": -65, "900 K": -93}, "with_a_coefficient_of_at_least_100_microvolt_per_K": {"highest_power_factor_over_relaxation_time_1e10_W_per_m_K2_s": {"600 K": 8.7, "900 K": 18}, "doping_at_that_power_factor_per_cm3": {"600 K": 1e+20, "900 K": 4e+20}, "seebeck_coefficient_at_that_power_factor_microvolt_per_K": {"600 K": -100, "900 K": -100}}, "gap_of_these_bands_eV": 0.07}, "ground_state": {"method": "r²SCAN+rVV10", "program": "dft", "energy_above_hull_meV_per_atom": 0, "magnetic_order": "none"}, "notes_on_the_results": {"notes": ["The bands are r²SCAN's, corrected by a fit to HSE06's own levels at 33 k-points. Near the edges the fit misses a point that is left out of it by about 5 meV, on average.", "The bands have a gap of 0.07 eV, against a gap of 0.11 eV in r²SCAN with spin–orbit coupling. A narrow gap or an overlap can change much with the method, and these results with it. HSE06 was made self-consistent on a thin k-mesh, which can widen a narrow gap by about 0.05 eV. HSE06 places f bands only roughly, so these results would be unreliable if the narrow f bands of Th lay near a band edge, which this calculation doesn't tell.", "Within 0.3 eV of their bottom, the conduction bands have minima at Γ (one valley, shared by 2 bands).", "The undoped crystal's own electrons and holes change the coefficient by 10 μV/K or more up to 10¹⁹ per cm³ at 300 K, up to 10²⁰ at 600 K and up to 10²⁰ at 900 K, and the second set's often at heavier doping and lower temperature too. Those values, of which some even have their sign reversed, hang on the gap, and on giving electrons and holes the same relaxation time.", "The undoped values hang on the gap, and the coefficient above all on the assumption that electrons and holes have the same relaxation time. At 300, 600 and 900 K the two sets disagree even in its sign, so the bands alone don't settle it.", "The highest power factor is sought among the dopings of 10¹⁷ to 10²¹ per cm³ that give the coefficient the carriers' own sign, and leave the Fermi level within 0.5 eV of the gap. At 600 and 900 K it is still rising at one of those limits. At 600 and 900 K its coefficient is under 100 μV/K in size, so the carriers' own conduction of heat would leave a poor thermoelectric.", "The remaining notes are on the crystal's structure and ground state.", "In r²SCAN+rVV10, a gap as narrow as this crystal's is often half the real one, or less."]}, "run_times": {"this_property": ["r²SCAN single point, 2 runs (14 atoms): 10 s (3×3×3 k-mesh) and 19 s (5×5×5 k-mesh) on 4 vCPUs (AMD EPYC).", "r²SCAN single point with band energies, 4 runs (14 atoms, 4×4×4 k-mesh): from 29 s (bands at 14 k-points) to 41 s (bands at 33 k-points) on 4 vCPUs (AMD EPYC), summing to 2.4 min.", "r²SCAN+SOC single point with band energies, 5 runs (14 atoms, 4×4×4 k-mesh): from 37 s (bands at 11 k-points) to 3.8 min (bands at 56 k-points) on 16 vCPUs (Intel Xeon), summing to 6.6 min.", "Gaussian-process model of a hybrid's correction to the bands, 3 runs: 1 to 3 s each on 4 vCPUs (Intel Xeon), summing to 6 s.", "HSE06+SOC single point with band energies, 3 runs (14 atoms, 2×2×2 k-mesh, light settings): from 6.3 min to 7.6 min (both of those: bands at 9 k-points) on 32 vCPUs (Intel Xeon), summing to 20 min.", "BoltzTraP2, band interpolation and Boltzmann transport (14 atoms, 22 bands, 86 irreducible k-points): 6 s on 4 vCPUs (Intel Xeon).", "BoltzTraP2, band interpolation and search for valleys (14 atoms, 22 bands, 86 irreducible k-points): 2 s on 4 vCPUs (Intel Xeon).", "Together these used 13 vCPU-hours."]}}